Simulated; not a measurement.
{"formula": "LiNbO3", "space_group": "R3c", "property": "a dopant's or impurity's charge states, levels and formation energy", "of": {"defect": "Pt on Nb's site"}, "series": ["Guests on Nb's site in LiNbO3 (R3c)", "Pt on Nb's site in different crystals"], "results": {"r²SCAN": {"method": {"name": "r²SCAN supercell at one k-point, searched from several starting structures in PBEsol, corrected for its size, and set against HSE06's band edges, with the energies of the states that are stable or nearly so from a larger supercell of 190 atoms", "program": "VASP 6.6.1 for the supercells and the alignment of the band edges, and our DFT code for the host's permittivities, gap in HSE06 and competing phases, with our own scripts for the search, the relaxations and the size correction", "known_error": "As it's run here, against 33 measured levels of 4d and 5d metals on a site (21 in Si or Ge), this method was 0.18 eV off on average, or 14% of the gap (35% at worst), and mostly too high, where guessing mid-gap is 26% off. Any that it didn't find in the gap (5) count as at its edge. That passed our mark. The tests of the method as it's run here weren't blind: the calculation, and our rules for which values count, were refined after results on those cases had been seen, though nothing was fitted to them. Formation energies were checked only for 8 interstitial 3d metals in Si, and were 0.43 eV (16%) from measured ones on average, and mostly too low.", "formation_energies": "They are VASP's, all raised by 0.49 eV, which is our DFT code's difference from it on single points at a charge of −1, each with its own elements. That is because VASP's PAW files here are lighter. At a charge of −3 the shifted energy still lies about 0.11 eV below our DFT code's. The codes' difference can change with the guest's valence and bonds, so at another charge most of that shift may not apply."}, "values": {"host_band_gap_in_HSE06_eV": 5.03, "stable_charges": [5, 4, 3, 2, 1, 0, -1, -2, -3], "further_charges_may_be_stable": true, "transition_levels": [{"charges": "+5/+4", "above_valence_band_eV": 0.4, "below_conduction_band_eV": 4.63}, {"charges": "+4/+3", "above_valence_band_eV": 0.52, "below_conduction_band_eV": 4.51}, {"charges": "+3/+2", "above_valence_band_eV": 0.68, "below_conduction_band_eV": 4.35}, {"charges": "+2/+1", "above_valence_band_eV": 1.41, "below_conduction_band_eV": 3.62}, {"charges": "+1/0", "above_valence_band_eV": 1.65, "below_conduction_band_eV": 3.38}, {"charges": "0/-1", "above_valence_band_eV": 1.9, "below_conduction_band_eV": 3.13}, {"charges": "-1/-2", "above_valence_band_eV": 3.99, "below_conduction_band_eV": 1.04}, {"charges": "-2/-3", "above_valence_band_eV": 4.12, "below_conduction_band_eV": 0.91}], "formation_energy_with_fermi_level_at_valence_band_top_eV": {"+5": -2.68, "+4": -2.28, "+3": -1.76, "+2": -1.08, "+1": 0.33, "0": 1.98, "-1": 3.88, "-2": 7.87, "-3": 11.99}, "formation_energy_with_fermi_level_in_mid_gap_eV": 1.37, "growth_for_these_energies": {"favours_the_defect": "most", "chemical_potentials_from_elements_at_0_K_eV": {"Pt": -0.03, "Nb": -7.72}, "in_equilibrium_with": ["O₂ gas at 1000 K and 1 bar", "solid LiPt₃O₄ (structure by analogy)", "solid Li₃NbO₄ from the Materials Project"]}, "unpaired_electrons": {"+5": 0, "+4": 1, "+3": 2, "+2": 3, "+1": 2, "0": 1, "-1": 0, "-2": 1, "-3": null}, "capture_of_a_carrier": {"charge_before": 0, "captures": "electron", "zero_phonon_line_eV": 3.13, "relaxation_energy_eV": 0.7, "mean_phonon_energy_meV": 80, "huang_rhys_factor": 8.8, "classical_barrier_to_nonradiative_capture_eV": 2.11, "emission_peak_if_radiative_eV": 2.43, "emission_width_at_300_K_eV": 0.58}}, "bader_charges": {"method": "Bader's partition of r²SCAN's density in our DFT code, on VASP's structures and spins, in units of e. They are usually much smaller than formal charges.", "by_the_cell's_charge": {"+5": {"guest": 2.34, "atom_that_it_replaces": 2.87, "nearest_neighbours": [{"element": "O", "count": 6, "mean_charge": -0.86, "in_the_perfect_crystal": -1.26}]}, "+4": {"guest": 2.22, "atom_that_it_replaces": 2.87, "nearest_neighbours": [{"element": "O", "count": 6, "mean_charge": -0.86, "in_the_perfect_crystal": -1.26}]}, "+3": {"guest": 2.17, "atom_that_it_replaces": 2.87, "nearest_neighbours": [{"element": "O", "count": 6, "mean_charge": -0.9, "in_the_perfect_crystal": -1.26}]}, "+2": {"guest": 2.13, "atom_that_it_replaces": 2.87, "nearest_neighbours": [{"element": "O", "count": 6, "mean_charge": -0.98, "in_the_perfect_crystal": -1.26}]}, "+1": {"guest": 2.03, "atom_that_it_replaces": 2.87, "nearest_neighbours": [{"element": "O", "count": 6, "mean_charge": -1.05, "in_the_perfect_crystal": -1.26}]}, "0": {"guest": 1.89, "atom_that_it_replaces": 2.87, "nearest_neighbours": [{"element": "O", "count": 6, "mean_charge": -1.1, "in_the_perfect_crystal": -1.26}]}, "−1": {"guest": 1.72, "atom_that_it_replaces": 2.87, "nearest_neighbours": [{"element": "O", "count": 6, "mean_charge": -1.15, "in_the_perfect_crystal": -1.26}]}, "−2": {"guest": 1.47, "atom_that_it_replaces": 2.87, "nearest_neighbours": [{"element": "O", "count": 6, "mean_charge": -1.17, "in_the_perfect_crystal": -1.26}]}, "−3": {"guest": 1.26, "atom_that_it_replaces": 2.87, "nearest_neighbours": [{"element": "O", "count": 6, "mean_charge": -1.18, "in_the_perfect_crystal": -1.26}]}}}, "second_code": {"method": "Our DFT code repeated the stable states in r²SCAN as single points on VASP's structures and spins, with its own PAW files and its own energies of the elements. It then searched each for a lower electronic state, with the spin free and the atoms held. The structures, the band edges, any change in a larger supercell and any hydrogen-like estimate are taken from the first calculation, so those aren't checked.", "levels_above_valence_band": {"(+5/+4)": {"VASP_eV": 0.4, "dft_eV": 0.41, "difference_as_percent_of_the_gap": 0.1}, "(+4/+3)": {"VASP_eV": 0.52, "dft_eV": 0.53, "difference_as_percent_of_the_gap": 0.1}, "(+3/+2)": {"VASP_eV": 0.68, "dft_eV": 0.7, "difference_as_percent_of_the_gap": 0.4}, "(+2/+1)": {"VASP_eV": 1.41, "dft_eV": 1.42, "difference_as_percent_of_the_gap": 0.2}, "(+1/0)": {"VASP_eV": 1.65, "dft_eV": 1.66, "difference_as_percent_of_the_gap": 0.2}, "(0/−1)": {"VASP_eV": 1.9, "dft_eV": 1.9, "difference_as_percent_of_the_gap": -0.1}, "(−1/−2)": {"VASP_eV": 3.99, "dft_eV": 4.03, "difference_as_percent_of_the_gap": 0.7}, "(−2/−3)": {"VASP_eV": 4.12, "dft_eV": 4.19, "difference_as_percent_of_the_gap": 1.5}}, "formation_energy_from_the_elements_in_mid_gap": {"dft_eV": 9.05, "difference_as_percent": 5.8}, "search_by_charge": {"+5": "It found a state 0.10 eV below its first run, with opposed moments and no net spin.", "+4": "It found no state more than 0.05 eV lower.", "+3": "It found no state more than 0.05 eV lower.", "+2": "It found no state more than 0.05 eV lower.", "+1": "It found no state more than 0.05 eV lower.", "0": "It found no state more than 0.05 eV lower.", "−1": "It found no state more than 0.05 eV lower.", "−2": "It found no state more than 0.05 eV lower.", "−3": "It found no state more than 0.05 eV lower."}}, "g0w0": {"method": "Our DFT code ran G₀W₀ from r²SCAN, without spin–orbit coupling, on the host's own cell, with a k-mesh of 3×3×3, and on the defect's closed shells, with the supercell's 80 sites and one k-point. A closed shell's quasiparticle gives the level with the atoms held, and our own code corrects that for the cell's size, taking its charge as a point. VASP's energy of the relaxation that follows is added where an electron leaves, and subtracted where one arrives. A level that takes several electrons at once is the mean of its steps. These levels weren't converged in the cell's size or checked against measurements, and a d or f level can depend strongly on the functional from which G₀W₀ starts.", "host's_gap_eV": 5.3, "levels": {"(0/−1)": {"r²SCAN's_level_as_percent_of_HSE06's_gap": 38, "G₀W₀'s_level_above_its_valence_band_eV": 1.73, "as_percent_of_its_gap": 33, "steps": [{"from_charge": -1, "to_charge": 0, "G₀W₀'s_level_with_the_atoms_held_eV": 1.09, "r²SCAN's_relaxation_energy_eV": 0.62, "change_in_a_larger_supercell_eV": 0.02}]}, "(−1/−2)": {"r²SCAN's_level_as_percent_of_HSE06's_gap": 79, "G₀W₀'s_level_above_its_valence_band_eV": 4.23, "as_percent_of_its_gap": 80, "steps": [{"from_charge": -1, "to_charge": -2, "G₀W₀'s_level_with_the_atoms_held_eV": 4.85, "r²SCAN's_relaxation_energy_eV": 0.62}]}}}}, "HSE06": {"method": {"name": "HSE06 supercell at one k-point, with the atoms relaxed from where r²SCAN left them after a search in PBEsol, and also from where the other hybrid did, and corrected for its size, with r²SCAN's changes of energy in a larger supercell of 190 atoms", "program": "Our DFT code, after the semilocal runs in VASP 6.6.1, with our own scripts for the search, the relaxations and the size correction", "known_error": "As it's run here, against 33 measured levels of 4d and 5d metals on a site (21 in Si or Ge), this method was 0.12 eV off on average, or 10% of the gap (32% at worst), and mostly too high, where guessing mid-gap is 26% off. Any that it didn't find in the gap (6) count as at its edge. That passed our mark. The tests of the method as it's run here weren't blind: the calculation, and our rules for which values count, were refined after results on those cases had been seen, though nothing was fitted to them."}, "values": {"host_band_gap_eV": 5.13, "stable_charges": null, "transition_levels": [{"charges": "+4/+3", "above_valence_band_eV": null, "below_conduction_band_eV": null}, {"charges": "+3/+2", "above_valence_band_eV": null, "below_conduction_band_eV": null}, {"charges": "+2/+1", "above_valence_band_eV": null, "below_conduction_band_eV": null}, {"charges": "+1/0", "above_valence_band_eV": null, "below_conduction_band_eV": null}, {"charges": "0/-1", "above_valence_band_eV": null, "below_conduction_band_eV": null}, {"charges": "-1/-2", "above_valence_band_eV": null, "below_conduction_band_eV": null}, {"charges": "-2/-3", "above_valence_band_eV": null, "below_conduction_band_eV": null}, {"charges": "-3/-5", "above_valence_band_eV": null, "below_conduction_band_eV": null}]}}, "DD-RSH-CAM": {"method": {"name": "DD-RSH-CAM supercell at one k-point, with the atoms relaxed from where r²SCAN left them after a search in PBEsol, and also from where the other hybrid did, and corrected for its size, with r²SCAN's changes of energy in a larger supercell of 190 atoms", "program": "Our DFT code, after the semilocal runs in VASP 6.6.1, with our own scripts for the search, the relaxations and the size correction", "known_error": "As it's run here, against 31 measured levels of 4d and 5d metals on a site (21 in Si or Ge), this method was 0.17 eV off on average, or 13% of the gap (32% at worst), and mostly too high, where guessing mid-gap is 25% off. Any that it didn't find in the gap (6) count as at its edge. That passed our mark. It gave no value for 2 more. The tests of the method as it's run here weren't blind: the calculation, and our rules for which values count, were refined after results on those cases had been seen, though nothing was fitted to them."}, "values": {"host_band_gap_eV": 6.19, "stable_charges": null, "transition_levels": [{"charges": "+4/+3", "above_valence_band_eV": null, "below_conduction_band_eV": null}, {"charges": "+3/+2", "above_valence_band_eV": null, "below_conduction_band_eV": null}, {"charges": "+2/+1", "above_valence_band_eV": null, "below_conduction_band_eV": null}, {"charges": "+1/0", "above_valence_band_eV": null, "below_conduction_band_eV": null}, {"charges": "0/-1", "above_valence_band_eV": null, "below_conduction_band_eV": null}, {"charges": "-1/-2", "above_valence_band_eV": null, "below_conduction_band_eV": null}, {"charges": "-2/-3", "above_valence_band_eV": null, "below_conduction_band_eV": null}, {"charges": "-3/-5", "above_valence_band_eV": null, "below_conduction_band_eV": null}]}}}, "formation_energy_from_the_elements_in_mid_gap": {"about": "The guest comes from its element at 0 K, and any atom that it replaces returns to its own, so no compound limits their chemical potentials. The Fermi level is in the middle of HSE06's gap, and each method has its own lowest charge there. The elements have r²SCAN's structures and magnetic orders in each method, but for weak moments and moves worth under 0.05 eV, and any change that r²SCAN found in a larger supercell is added in each. Unless it's noted otherwise, the r²SCAN and rev-vdW-DF2 values are VASP's, shifted by our DFT code's difference from it on single points in r²SCAN. The HSE06 value comes from the same code and supercells as its levels, with no dispersion forces. The rev-vdW-DF2 value comes from single points in VASP on r²SCAN's structures and spins, at each charge within 0.5 eV of the lowest in r²SCAN. HSE06's and rev-vdW-DF2's formation energies haven't been checked against measurements. The shift of VASP's values is 0.49 eV upwards.", "r²SCAN": {"program": "VASP, shifted towards our DFT code", "charge": -1, "energy_eV": 9.05}, "HSE06": {"no_value": "It isn't settled in this method."}, "rev-vdW-DF2": {"program": "VASP, shifted towards our DFT code", "charge": -1, "energy_eV": 8.68}, "agreement": {"on_the_sign": "they agree", "spread_eV": 0.37, "spread_as_percent_of_the_mean_size": 4}}, "explaining_quantities": {"about": "These are for the first supercell, and the charges that came out stable, except those whose energy is only an estimate. Each functional relaxes from the last one's structure, and stops once it's predicted to gain under 8 meV more (16 in r²SCAN, after its first step), so distances may be a few hundredths of an Å off its own minimum, or still the last one's. One k-point can split bonds that should be equal, by as much as 6% for a soft centre in a narrow gap, and so a splitting of that size doesn't show a real distortion. A guest's move off its site may be false too. Orbitals are Kohn–Sham ones at the supercell's one k-point, which misses the band edges, and count from that functional's own valence-band top with no correction for the cell's charge, so they aren't transition levels. The nearest atoms needn't all be bonded.", "host_band_edges_on_r²SCAN's_structure_with_the_mean_potentials_aligned": {"r²SCAN": {"valence_band_top_eV": 0.0, "conduction_band_bottom_eV": 3.94}, "HSE06": {"valence_band_top_eV": -0.71, "conduction_band_bottom_eV": 4.32}}, "host_static_permittivity_in_r²SCAN_principal_values": [24.3, 39.6, 39.6], "r²SCAN": {"moments_and_shares": "within VASP's atomic spheres", "nearest_atoms_of_the_replaced_atom_Å": {"O": [1.9, 1.9, 1.9, 2.13, 2.13, 2.14]}, "by_charge": {"+5": {"nearest_atoms_Å": {"O": [1.86, 1.87, 1.87, 1.92, 1.92, 1.93]}, "guest_off_its_site_Å": 0.16, "largest_move_of_a_host_atom_Å": 0.24, "the_cell's_moment_μB": 0, "highest_filled_orbital": {"eV": -0.05, "percent_on_the_guest": 1}, "lowest_empty_orbital": {"eV": 0.14, "percent_on_the_guest": 22}}, "+4": {"nearest_atoms_Å": {"O": [1.88, 1.89, 1.9, 1.92, 1.94, 1.94]}, "guest_off_its_site_Å": 0.18, "largest_move_of_a_host_atom_Å": 0.21, "the_cell's_moment_μB": 1, "moment_on_the_guest_μB": 0.23, "highest_filled_orbital": {"eV": -0.01, "percent_on_the_guest": 1}, "lowest_empty_orbital": {"eV": 0.17, "percent_on_the_guest": 22}}, "+3": {"nearest_atoms_Å": {"O": [1.87, 1.89, 1.93, 1.95, 1.95, 1.96]}, "guest_off_its_site_Å": 0.17, "largest_move_of_a_host_atom_Å": 0.18, "the_cell's_moment_μB": 2, "moment_on_the_guest_μB": 0.61, "highest_filled_orbital": {"eV": 0.0, "percent_on_the_guest": 12}, "lowest_empty_orbital": {"eV": 0.44, "percent_on_the_guest": 30}}, "+2": {"nearest_atoms_Å": {"O": [1.89, 1.89, 1.89, 1.97, 1.98, 1.98]}, "guest_off_its_site_Å": 0.13, "largest_move_of_a_host_atom_Å": 0.13, "the_cell's_moment_μB": 3, "moment_on_the_guest_μB": 0.81, "highest_filled_orbital": {"eV": 0.04, "percent_on_the_guest": 20}, "lowest_empty_orbital": {"eV": 0.88, "percent_on_the_guest": 33}}, "+1": {"nearest_atoms_Å": {"O": [1.89, 1.93, 1.93, 1.98, 1.99, 2.01]}, "guest_off_its_site_Å": 0.13, "largest_move_of_a_host_atom_Å": 0.1, "the_cell's_moment_μB": 2, "moment_on_the_guest_μB": 0.62, "highest_filled_orbital": {"eV": 0.76, "percent_on_the_guest": 34}, "lowest_empty_orbital": {"eV": 1.07, "percent_on_the_guest": 36}}, "0": {"no_atom_moved_in_this_functional": true, "nearest_atoms_Å": {"O": [1.93, 1.95, 1.97, 2.0, 2.01, 2.02]}, "guest_off_its_site_Å": 0.14, "largest_move_of_a_host_atom_Å": 0.08, "the_cell's_moment_μB": 1, "moment_on_the_guest_μB": 0.36, "highest_filled_orbital": {"eV": 0.89, "percent_on_the_guest": 39}, "lowest_empty_orbital": {"eV": 1.23, "percent_on_the_guest": 41}}, "-1": {"nearest_atoms_Å": {"O": [2.0, 2.0, 2.0, 2.02, 2.02, 2.02]}, "guest_off_its_site_Å": 0.17, "largest_move_of_a_host_atom_Å": 0.11, "the_cell's_moment_μB": 0, "highest_filled_orbital": {"eV": 1.05, "percent_on_the_guest": 43}, "lowest_empty_orbital": {"eV": 3.44, "percent_on_the_guest": 26}}, "-2": {"nearest_atoms_Å": {"O": [2.02, 2.02, 2.04, 2.04, 2.14, 2.17]}, "guest_off_its_site_Å": 0.16, "largest_move_of_a_host_atom_Å": 0.16, "the_cell's_moment_μB": 1, "moment_on_the_guest_μB": 0.5, "highest_filled_orbital": {"eV": 2.81, "percent_on_the_guest": 43}, "lowest_empty_orbital": {"eV": 3.51, "percent_on_the_guest": 28}}, "-3": {"is_settled": false, "nearest_atoms_Å": {"O": [2.09, 2.1, 2.12, 2.12, 2.13, 2.14]}, "guest_off_its_site_Å": 0.15, "largest_move_of_a_host_atom_Å": 0.15, "the_cell's_moment_μB": 2, "moment_on_the_guest_μB": 0.96, "highest_filled_orbital": {"eV": 3.03, "percent_on_the_guest": 41}, "lowest_empty_orbital": {"eV": 3.75, "percent_on_the_guest": 20}}}}, "HSE06": {"moments_and_shares": "Hirshfeld's and Voronoi's, in our DFT code", "nearest_atoms_of_the_replaced_atom_Å": {"O": [1.86, 1.87, 1.87, 2.13, 2.13, 2.14]}, "by_charge": {"+4": {"is_settled": false, "nearest_atoms_Å": {"O": [1.91, 1.93, 1.94, 1.95, 1.96, 1.97]}, "guest_off_its_site_Å": 0.22, "largest_move_of_a_host_atom_Å": 0.52, "the_cell's_moment_μB": 1, "moment_on_the_guest_μB": 0.0, "highest_filled_orbital": {"eV": 0.02, "percent_on_the_guest": 2}, "lowest_empty_orbital": {"eV": 1.83, "percent_on_the_guest": 2}}, "+3": {"is_settled": false, "nearest_atoms_Å": {"O": [1.92, 1.92, 1.93, 1.94, 1.97, 1.98]}, "guest_off_its_site_Å": 0.21, "largest_move_of_a_host_atom_Å": 0.32, "the_cell's_moment_μB": 2, "moment_on_the_guest_μB": 0.28, "highest_filled_orbital": {"eV": 0.05, "percent_on_the_guest": 13}, "lowest_empty_orbital": {"eV": 2.23, "percent_on_the_guest": 10}}, "+2": {"is_settled": false, "nearest_atoms_Å": {"O": [1.91, 1.92, 1.92, 1.97, 1.97, 1.98]}, "guest_off_its_site_Å": 0.22, "largest_move_of_a_host_atom_Å": 0.18, "the_cell's_moment_μB": 3, "moment_on_the_guest_μB": 0.49, "highest_filled_orbital": {"eV": 0.12, "percent_on_the_guest": 18}, "lowest_empty_orbital": {"eV": 2.41, "percent_on_the_guest": 11}}, "+1": {"is_settled": false, "nearest_atoms_Å": {"O": [1.89, 1.9, 1.96, 1.98, 1.99, 2.02]}, "guest_off_its_site_Å": 0.17, "largest_move_of_a_host_atom_Å": 0.18, "the_cell's_moment_μB": 2, "moment_on_the_guest_μB": 0.46, "highest_filled_orbital": {"eV": 0.62, "percent_on_the_guest": 26}, "lowest_empty_orbital": {"eV": 2.37, "percent_on_the_guest": 18}}, "0": {"is_settled": false, "nearest_atoms_Å": {"O": [1.89, 1.97, 1.98, 1.99, 2.0, 2.02]}, "guest_off_its_site_Å": 0.17, "largest_move_of_a_host_atom_Å": 0.16, "the_cell's_moment_μB": 1, "moment_on_the_guest_μB": 0.3, "highest_filled_orbital": {"eV": 0.75, "percent_on_the_guest": 32}, "lowest_empty_orbital": {"eV": 2.55, "percent_on_the_guest": 27}}, "-1": {"is_settled": false, "nearest_atoms_Å": {"O": [1.99, 1.99, 1.99, 2.01, 2.01, 2.01]}, "guest_off_its_site_Å": 0.17, "largest_move_of_a_host_atom_Å": 0.11, "the_cell's_moment_μB": 0, "highest_filled_orbital": {"eV": 0.94, "percent_on_the_guest": 34}, "lowest_empty_orbital": {"eV": 4.74, "percent_on_the_guest": 23}}, "-2": {"is_settled": false, "nearest_atoms_Å": {"O": [2.01, 2.01, 2.03, 2.04, 2.2, 2.23]}, "guest_off_its_site_Å": 0.17, "largest_move_of_a_host_atom_Å": 0.24, "the_cell's_moment_μB": 1, "moment_on_the_guest_μB": 0.6, "highest_filled_orbital": {"eV": 2.66, "percent_on_the_guest": 43}, "lowest_empty_orbital": {"eV": 4.78, "percent_on_the_guest": 33}}, "-3": {"is_settled": false, "nearest_atoms_Å": {"O": [2.0, 2.0, 2.04, 2.04, 2.46, 2.49]}, "guest_off_its_site_Å": 0.16, "largest_move_of_a_host_atom_Å": 0.52, "the_cell's_moment_μB": 0, "highest_filled_orbital": {"eV": 3.08, "percent_on_the_guest": 58}, "lowest_empty_orbital": {"eV": 5.09, "percent_on_the_guest": 1}}, "-5": {"is_settled": false, "nearest_atoms_Å": {"O": [1.99, 2.01, 2.03, 2.05, 2.47, 2.49]}, "guest_off_its_site_Å": 0.16, "largest_move_of_a_host_atom_Å": 0.51, "the_cell's_moment_μB": 0, "highest_filled_orbital": {"eV": 4.23, "percent_on_the_guest": 0}, "lowest_empty_orbital": {"eV": 5.08, "percent_on_the_guest": 8}}}}, "DD-RSH-CAM": {"moments_and_shares": "Hirshfeld's and Voronoi's, in our DFT code", "nearest_atoms_of_the_replaced_atom_Å": {"O": [1.85, 1.86, 1.86, 2.13, 2.13, 2.13]}, "by_charge": {"+4": {"is_settled": false, "nearest_atoms_Å": {"O": [1.94, 1.95, 1.95, 1.95, 1.96, 1.96]}, "guest_off_its_site_Å": 0.2, "largest_move_of_a_host_atom_Å": 0.66, "the_cell's_moment_μB": 1, "moment_on_the_guest_μB": 0.08, "highest_filled_orbital": {"eV": 0.04, "percent_on_the_guest": 1}, "lowest_empty_orbital": {"eV": 3.71, "percent_on_the_guest": 2}}, "+3": {"is_settled": false, "nearest_atoms_Å": {"O": [1.93, 1.94, 1.94, 1.95, 1.96, 1.97]}, "guest_off_its_site_Å": 0.24, "largest_move_of_a_host_atom_Å": 0.32, "the_cell's_moment_μB": 2, "moment_on_the_guest_μB": 0.15, "highest_filled_orbital": {"eV": 0.03, "percent_on_the_guest": 12}, "lowest_empty_orbital": {"eV": 4.13, "percent_on_the_guest": 6}}, "+2": {"is_settled": false, "nearest_atoms_Å": {"O": [1.94, 1.94, 1.94, 1.97, 1.97, 1.97]}, "guest_off_its_site_Å": 0.27, "largest_move_of_a_host_atom_Å": 0.18, "the_cell's_moment_μB": 3, "moment_on_the_guest_μB": 0.25, "highest_filled_orbital": {"eV": 0.11, "percent_on_the_guest": 22}, "lowest_empty_orbital": {"eV": 4.39, "percent_on_the_guest": 15}}, "+1": {"is_settled": false, "nearest_atoms_Å": {"O": [1.93, 1.94, 1.96, 1.98, 1.98, 2.01]}, "guest_off_its_site_Å": 0.23, "largest_move_of_a_host_atom_Å": 0.23, "the_cell's_moment_μB": 2, "moment_on_the_guest_μB": 0.19, "highest_filled_orbital": {"eV": 0.5, "percent_on_the_guest": 25}, "lowest_empty_orbital": {"eV": 4.45, "percent_on_the_guest": 10}}, "0": {"is_settled": false, "nearest_atoms_Å": {"O": [1.92, 1.97, 1.97, 1.98, 2.0, 2.02]}, "guest_off_its_site_Å": 0.19, "largest_move_of_a_host_atom_Å": 0.23, "the_cell's_moment_μB": 1, "moment_on_the_guest_μB": 0.11, "highest_filled_orbital": {"eV": 0.64, "percent_on_the_guest": 29}, "lowest_empty_orbital": {"eV": 4.45, "percent_on_the_guest": 10}}, "-1": {"is_settled": false, "nearest_atoms_Å": {"O": [1.98, 1.98, 1.99, 2.01, 2.01, 2.01]}, "guest_off_its_site_Å": 0.17, "largest_move_of_a_host_atom_Å": 0.1, "the_cell's_moment_μB": 0, "highest_filled_orbital": {"eV": 0.83, "percent_on_the_guest": 31}, "lowest_empty_orbital": {"eV": 5.85, "percent_on_the_guest": 21}}, "-2": {"is_settled": false, "nearest_atoms_Å": {"O": [2.0, 2.0, 2.03, 2.03, 2.21, 2.24]}, "guest_off_its_site_Å": 0.16, "largest_move_of_a_host_atom_Å": 0.26, "the_cell's_moment_μB": 1, "moment_on_the_guest_μB": 0.65, "highest_filled_orbital": {"eV": 2.47, "percent_on_the_guest": 42}, "lowest_empty_orbital": {"eV": 5.93, "percent_on_the_guest": 28}}, "-3": {"is_settled": false, "nearest_atoms_Å": {"O": [2.16, 2.16, 2.17, 2.21, 2.21, 2.22]}, "guest_off_its_site_Å": 0.15, "largest_move_of_a_host_atom_Å": 0.24, "the_cell's_moment_μB": 2, "moment_on_the_guest_μB": 1.39, "highest_filled_orbital": {"eV": 2.6, "percent_on_the_guest": 44}, "lowest_empty_orbital": {"eV": 6.18, "percent_on_the_guest": 2}}, "-5": {"is_settled": false, "nearest_atoms_Å": {"O": [2.0, 2.01, 2.04, 2.05, 2.51, 2.52]}, "guest_off_its_site_Å": 0.15, "largest_move_of_a_host_atom_Å": 0.57, "the_cell's_moment_μB": 0, "highest_filled_orbital": {"eV": 4.71, "percent_on_the_guest": 0}, "lowest_empty_orbital": {"eV": 6.18, "percent_on_the_guest": 8}}}}}, "structure": {"host": {"relaxed_in": "r²SCAN", "relaxed_by": "our DFT code", "cell": {"a": 5.138, "c": 13.884}, "sites": [["Li", "6a", 0, 0, 0], ["Nb", "6a", 0, 0, 0.2181], ["O", "18b", 0.0448, 0.3435, 0.2812]], "starting_structure": "a measured one from the Crystallography Open Database"}, "defect_in_r²SCAN": {"supercell_vectors_Å": [[-5.138, -8.899, 0.0], [-10.275, 0.0, 0.0], [-5.138, -2.966, -9.256]], "the_16_nearest_atoms_from_the_guest_by_charge_Å": {"+5": [["O", -0.67, 1.37, 1.07], ["O", -0.86, -1.3, 1.03], ["O", 1.54, -0.13, 1.05], ["O", 0.88, 1.26, -1.15], ["O", -1.55, 0.12, -1.13], ["O", 0.67, -1.39, -1.16], ["Li", 0.01, 0.01, -3.09], ["Li", 0.04, 3.07, -0.6], ["Li", 2.64, -1.58, -0.58], ["Li", -2.69, -1.51, -0.57], ["Li", 2.59, 1.55, 1.78], ["Li", -2.64, 1.46, 1.79], ["Li", 0.05, -3.02, 1.79], ["O", 1.51, 3.06, 1.0], ["O", -3.43, -0.23, 1.0], ["O", 1.9, -2.86, 1.01]], "+4": [["O", -0.69, 1.39, 1.06], ["O", 1.56, -0.1, 1.06], ["O", -0.86, -1.33, 1.06], ["O", -1.54, 0.1, -1.14], ["O", 0.87, 1.28, -1.18], ["O", 0.69, -1.39, -1.17], ["Li", 0.04, 0.0, -3.03], ["Li", 0.05, 3.04, -0.56], ["Li", -2.66, -1.53, -0.56], ["Li", 2.65, -1.58, -0.57], ["Li", -2.6, 1.46, 1.82], ["Li", 0.07, -3.03, 1.8], ["Li", 2.61, 1.56, 1.81], ["O", -3.42, -0.23, 1.04], ["O", 1.54, 3.08, 1.04], ["O", 1.92, -2.87, 1.04]], "+3": [["O", -0.67, 1.4, 1.04], ["O", -0.84, -1.33, 1.05], ["O", 1.61, -0.08, 1.07], ["O", -1.55, 0.08, -1.18], ["O", 0.71, -1.39, -1.18], ["O", 0.88, 1.27, -1.19], ["Li", 0.05, 0.0, -3.01], ["Li", 0.06, 3.03, -0.56], ["Li", -2.64, -1.52, -0.57], ["Li", 2.66, -1.57, -0.57], ["Li", -2.6, 1.46, 1.81], ["Li", 0.08, -3.02, 1.79], ["Li", 2.61, 1.56, 1.79], ["O", -3.41, -0.22, 1.04], ["O", 1.55, 3.09, 1.03], ["O", 1.94, -2.89, 1.04]], "+2": [["O", -0.7, 1.43, 1.01], ["O", 1.58, -0.1, 1.03], ["O", -0.89, -1.34, 1.0], ["O", -1.55, 0.11, -1.22], ["O", 0.69, -1.4, -1.22], ["O", 0.87, 1.28, -1.23], ["Li", 0.02, 0.01, -2.99], ["Li", 0.03, 3.01, -0.59], ["Li", -2.62, -1.5, -0.58], ["Li", 2.62, -1.54, -0.6], ["Li", 0.05, -2.99, 1.74], ["Li", -2.61, 1.47, 1.75], ["Li", 2.59, 1.54, 1.76], ["O", 1.55, 3.08, 1.0], ["O", -3.45, -0.21, 1.01], ["O", 1.91, -2.88, 1.0]], "+1": [["O", 1.58, -0.13, 1.02], ["O", -0.93, -1.34, 1.03], ["O", -0.7, 1.48, 1.03], ["O", -1.56, 0.11, -1.23], ["O", 0.87, 1.3, -1.24], ["O", 0.67, -1.44, -1.23], ["Li", 0.0, -0.01, -2.94], ["Li", 0.0, 2.97, -0.54], ["Li", 2.58, -1.52, -0.58], ["Li", -2.6, -1.51, -0.57], ["Li", -2.58, 1.45, 1.75], ["Li", 0.01, -2.98, 1.72], ["Li", 2.56, 1.51, 1.74], ["O", 1.88, -2.9, 1.0], ["O", 1.57, 3.09, 1.02], ["O", -3.47, -0.2, 1.02]], "0": [["O", 1.63, -0.14, 1.04], ["O", -0.7, 1.49, 1.05], ["O", -0.98, -1.34, 1.07], ["O", -1.58, 0.12, -1.23], ["O", 0.66, -1.45, -1.23], ["O", 0.9, 1.31, -1.25], ["Li", 0.0, 0.0, -2.9], ["Li", -0.01, 2.95, -0.53], ["Li", -2.56, -1.5, -0.54], ["Li", 2.56, -1.5, -0.56], ["Li", 0.0, -2.95, 1.72], ["Li", 2.55, 1.49, 1.72], ["Li", -2.57, 1.45, 1.73], ["O", 1.87, -2.92, 1.02], ["O", 1.58, 3.09, 1.03], ["O", -3.49, -0.18, 1.04]], "-1": [["O", -0.67, 1.54, 1.08], ["O", -1.0, -1.35, 1.09], ["O", 1.67, -0.2, 1.09], ["O", -1.59, 0.14, -1.22], ["O", 0.93, 1.3, -1.23], ["O", 0.67, -1.47, -1.21], ["Li", 0.0, 0.0, -2.82], ["Li", -0.01, 2.91, -0.5], ["Li", -2.51, -1.49, -0.51], ["Li", 2.56, -1.48, -0.49], ["Li", -2.54, 1.46, 1.75], ["Li", 2.54, 1.46, 1.76], ["Li", 0.01, -2.94, 1.76], ["O", 1.6, 3.08, 1.06], ["O", -3.47, -0.17, 1.07], ["O", 1.88, -2.93, 1.05]], "-2": [["O", 1.7, -0.2, 1.07], ["O", -0.68, 1.57, 1.07], ["O", 0.68, -1.47, -1.24], ["O", -1.62, 0.15, -1.23], ["O", -1.09, -1.49, 1.08], ["O", 0.92, 1.41, -1.37], ["Li", 0.03, 0.04, -2.79], ["Li", -0.02, 2.89, -0.52], ["Li", -2.5, -1.47, -0.49], ["Li", 2.53, -1.43, -0.51], ["Li", -2.54, 1.45, 1.73], ["Li", 2.54, 1.46, 1.73], ["Li", -0.01, -2.96, 1.75], ["O", 1.6, 3.07, 1.04], ["O", 1.86, -2.94, 1.05], ["O", -3.49, -0.17, 1.05]], "-3, not settled": [["O", -1.06, -1.45, 1.08], ["O", -0.73, 1.65, 1.09], ["O", 1.82, -0.2, 1.07], ["O", 0.74, -1.48, -1.33], ["O", 0.93, 1.4, -1.31], ["O", -1.66, 0.12, -1.35], ["Li", -0.02, -0.01, -2.77], ["Li", 2.51, -1.42, -0.51], ["Li", -2.48, -1.46, -0.52], ["Li", -0.03, 2.9, -0.5], ["Li", -2.55, 1.47, 1.73], ["Li", 0.0, -2.93, 1.76], ["Li", 2.56, 1.48, 1.73], ["O", -3.46, -0.15, 1.03], ["O", 1.61, 3.09, 1.05], ["O", 1.87, -2.94, 1.05]]}}}, "notes": {"on all the methods": ["Charges from +5 to −5 were calculated, in a supercell of 80 atoms whose images lie 10.3 Å apart. There, at one mean-value k-point, away from Γ, VASP relaxed 120 defect structures with PBEsol, and then, with r²SCAN, the best at each charge that the defect held. A relaxation stops, often at its first step in the second functional, once it is predicted to gain under 4 meV more in the first or 8 meV in the second (16 after its first step), and that gain is counted. One that runs out of steps may have up to 50 meV left. The size correction (after Kumagai and Oba) uses a static permittivity of 24 to 40 by axis. Of the structures in PBEsol, 52 began from random distortions, at charges of +5, +4, +3, +2, +1, 0, −1, −2, −3, −4 and −5. Where PBEsol left other forms near the best there, the lowest few were relaxed in r²SCAN too. That stage found no clearly lower state that is counted. Since the first supercell's size can decide between close structures, one more of them, at a charge of +5, was relaxed in r²SCAN in a larger one too. No clearly lower state came of that.", "Only the nearest neighbours are listed, so longer bonds may be left out.", "Every value leaves out spin–orbit coupling, which in r²SCAN narrows the host's gap by 0.04 eV (1%). It is strong in the 5d shell of Pt, so any level or spin that involves that shell is less sure.", "The host was relaxed with its symmetry kept. On a coarser k-mesh that both codes took, VASP's gap with the supercell's PAW files differs from our DFT code's in HSE06 by −0.108 eV (−2.2%), and in DD-RSH-CAM by −0.125 eV (−2.1%). The conduction-band bottom is set by our DFT code's gap, so depths below it from VASP's cells would change by as much against VASP's own.", "DD-RSH-CAM's share of exact exchange comes from the electronic permittivity in r²SCAN, and wasn't made self-consistent. Fitted to the screening in the random-phase approximation on r²SCAN's bands, its inverse range is 1.40 Å⁻¹.", "The search can still miss a lower structure. In 91 settled defects of a random sample, twelve further random starting structures at each charge that they held lowered the least energy at some Fermi level by over 0.1 eV in 11, in r²SCAN's first supercell. The median of those falls was 0.4 eV (17% of the gap), and the largest 1.9 eV. Counting unstable charges too, 27 of 424 states fell by over 0.1 eV. This record's values include no such further random structures.", "To scale any error here, 0.1 eV is 2% of this crystal's gap in HSE06. The tests and other runs of ours that the methods' notes cite mostly used earlier builds of the programs."], "on r²SCAN": ["At a charge of +5, r²SCAN in our DFT code has a state with opposed moments and no net spin that lies 0.10 eV lower on the same structure. It has a carrier in a wide orbital, which that functional's narrow gap favours, so it may be false.", "Aligned by the mean electrostatic potential, HSE06's valence-band top lies 0.71 eV below r²SCAN's, and its conduction-band bottom 0.38 eV above r²SCAN's, whose gap is 3.94 eV with the supercell's settings. Unless it is said below, a deep level stays put while those edges move, so its depth changes by that edge's shift.", "With r²SCAN, VASP also relaxed the states that are stable or nearly so in a larger supercell, of 190 atoms whose images lie 13.7 Å apart, and corrected them likewise. That changed their energies by −0.08 eV at +5, +0.06 eV at +4, +0.05 eV at +3, +0.02 eV at +2, +0.02 eV at +1, +0.02 eV at 0, +0.04 eV at −1, +0.04 eV at −2, −0.01 eV at −3 and +0.22 eV at −4. The results include those changes, while the structures and the relaxation that follows a capture are the first cell's. Any other charge takes the change of the nearest one that was repeated. Counting from the valence-band top, the first cell alone gave (+5/+4) at 0.26 eV; (+4/+3) at 0.52 eV; (+3/+2) at 0.72 eV; (+2/+1) at 1.41 eV; (+1/0) at 1.65 eV; (0/−1) at 1.88 eV; (−1/−2) at 3.99 eV; (−2/−3) at 4.16 eV; (−3/−4) at 4.85 eV. A still larger cell might move (+5/+4) by up to as much again, either way.", "At a charge of −1, it has 6 O at 2.01 Å, where Nb had 6 O at 1.88 to 2.14 Å. At a charge of −2, with one unpaired electron and 51% of the atoms' spin on one Pt, it has 6 O at 2.02 to 2.17 Å, where Nb had 6 O at 1.88 to 2.14 Å. At a charge of 0, with one unpaired electron and 62% of the atoms' spin on one Pt and one O, it has 6 O at 1.93 to 2.02 Å, where Nb had 6 O at 1.88 to 2.14 Å. At a charge of +1, with two unpaired electrons and 68% of the atoms' spin on one Pt and two O, it has 6 O at 1.89 to 2.01 Å, where Nb had 6 O at 1.88 to 2.14 Å. At a charge of −3, with two unpaired electrons and 49% of the atoms' spin on one Pt, it has 6 O at 2.09 to 2.14 Å, where Nb had 6 O at 1.88 to 2.14 Å.", "At a charge of 0 the defect can capture an electron from the conduction-band bottom, which frees 3.13 eV. The atoms then move, by 1.3 amu^½ Å in mass-weighted distance, and give 0.70 eV to phonons, so the emission peaks at 2.43 eV. Of that relaxation, 0.36 eV is the correction for the cell's size, mostly for the ions' polarisation beyond it. The motion and its forces are only those within the cell. By the forces that set off that motion, the phonons' mean energy is 80 meV, and so the Huang–Rhys factor is 8.8. That makes the band 0.56 eV wide at half its height in the cold, and 0.58 eV at 300 K. The two states' parabolas cross 2.1 eV up, which is the classical barrier to capture without light. Any error in HSE06's gap passes into these energies. Stiff modes rule the phonons' mean energy, so the Huang–Rhys factor is a lower bound. This isn't the light of a transition within Pt's own d or f shells, which wasn't calculated. The electron is taken from its band's edge, though by this method it first traps itself in this crystal, by 0.37 eV, which would lower the zero-phonon line by as much. In our tests of an earlier version of this method in GaN, emission peaks were 0.15 to 0.9 eV too low, or 4 to 26% of its gap.", "Where Pt has a partly filled d or f shell, its levels are less sure, since r²SCAN misplaces such a shell. The spin isn't settled, since in the first supercell, with no unpaired electrons the charge of −3 lies only about 0.09 eV higher than with two. At a charge of +5 the correction for the cell's size is 1.2 eV. It takes the charge as a point, and hasn't been tested here at so high a charge, so what rests on that state is less sure than usual.", "These further numbers aren't settled. A state at a charge of −5 isn't counted, since a carrier is too loosely held for this method to be trusted on its energy. If it is counted, then by r²SCAN's own states, at +5, +4, +3, +2, +1, 0, −1, −2, −3, −4 and −5, (−3/−5) lies 0.04 eV below the conduction-band bottom. A carrier in a wide orbital is counted from its band edge there, and moves with it from r²SCAN to HSE06. The energy of so spread an electron depends on the cell. At its one k-point, the perfect crystal's lowest empty level lies 0.00 eV above the conduction-band bottom.", "These numbers aren't settled, and are only for information. With the Fermi level at the valence-band top, the formation energy came out at 17.07 eV at a charge of −4.", "O₂ is taken as no richer than at 1000 K and 1 bar, and all else is at 0 K. With the Fermi level less than 0.59 eV above the valence-band top, or less than 1.15 eV below the conduction-band bottom, its energy is below zero, so it would form until it had pushed the Fermi level back.", "The level (+5/+4) lies inside r²SCAN's own valence band, and would leave the gap if it moved with that edge to HSE06's. The level (+4/+3) lies inside r²SCAN's own valence band, and would leave the gap if it moved with that edge to HSE06's. The level (+3/+2) lies inside r²SCAN's own valence band, and would leave the gap if it moved with that edge to HSE06's. By this method, the last hole at a charge of +5, +4 and +3 is bound hardly more deeply, if at all, than one that traps itself in the perfect crystal, which gains 0.74 eV with its self-interaction avoided. So it may belong or pass to the host, and those charges may not be stable. The charges +4, +3 and −2 are stable by 0.08 eV at most, which is within this method's error, so they may not all be stable. Its structure at a charge of +5, +4, +3 and +2 isn't described here, and may differ by bonds that are broken or made. In such a compound of Nb, HSE06's gap may be too wide as well as too narrow, and the levels' depths err with it. The edges' error also passes into the formation energies of charged states, and of those with a shallow or localised carrier.", "The chemical potentials rest on energies at 0 K in r²SCAN, by our DFT code, of the elements, the host and any competing phases, each relaxed within its symmetry and searched for lower magnetic states in small cells. Those phases were picked from lists of known and predicted crystals by earlier calculations and learned potentials' estimates, so one may have been missed. Unmeasured cells that seem to be only the host with a little of the guest weren't counted.", "The potentials depend on a compound of which our lists have no measured structure. If it isn't really so stable, the defect would usually cost less."], "on HSE06": ["Our DFT code then relaxed the perfect cell and 14 of the defect's structures in HSE06, on the same lattice. The perfect cell's atoms moved by up to 0.06 Å, which gained 0.96 eV, and the defect's structures were given the same moves beforehand. The valence-band top and the gap of 5.13 eV are HSE06's by our DFT code for the crystal's own cell, whose atoms were relaxed likewise, but on a k-mesh and with its symmetry kept. That widened the gap by 0.10 eV.", "At each structure's end our DFT code searched for a lower electronic state, with the net spin free. The atoms were held in that search, so it can miss a state that is lower only once they have moved. At a charge of +5 it found a state 1.26 eV lower, with a net moment of 0.0 μB, which isn't counted, since the host's atoms take moments in it. At a charge of +4 it found a state 0.20 eV lower, with a net moment of 1.0 μB, which isn't counted, since the host's atoms take moments in it.", "At a charge of +3 the defect was also relaxed from the structure and spin that it has in DD-RSH-CAM, which gave the state that counts, whose gain on relaxing is from there.", "With r²SCAN, VASP also relaxed the states that are stable or nearly so in a larger supercell, of 190 atoms whose images lie 13.7 Å apart, and corrected them likewise. That changed their energies by −0.08 eV at +5, +0.06 eV at +4, +0.05 eV at +3, +0.02 eV at +2, +0.02 eV at +1, +0.02 eV at 0, +0.04 eV at −1, +0.04 eV at −2, −0.01 eV at −3 and +0.22 eV at −4. HSE06 wasn't run in that cell, and its energies at those charges are given the same changes. A still larger cell might move a level by up to as much again, either way. Any other charge takes the change of the nearest one that was repeated.", "As the Fermi level rises through the gap, the defect's charge seems to go from +4 to +3, then +2, then +1, then 0, then −1, then −2, then −3, then −5. (+4/+3) isn't settled, and came out 0.43 eV above the valence-band top and 4.70 eV below the conduction-band bottom. (+3/+2) isn't settled, and came out 0.67 eV above the valence-band top and 4.46 eV below the conduction-band bottom. (+2/+1) isn't settled, and came out 1.32 eV above the valence-band top and 3.81 eV below the conduction-band bottom. (+1/0) isn't settled, and came out 1.47 eV above the valence-band top and 3.66 eV below the conduction-band bottom. (0/−1) isn't settled, and came out 1.70 eV above the valence-band top and 3.43 eV below the conduction-band bottom. (−1/−2) isn't settled, and came out 4.01 eV above the valence-band top and 1.12 eV below the conduction-band bottom. (−2/−3) isn't settled, and came out 4.12 eV above the valence-band top and 1.01 eV below the conduction-band bottom. (−3/−5) isn't settled, and came out 4.86 eV above the valence-band top and 0.27 eV below the conduction-band bottom. It takes more than one electron at once (negative U), and there the charge −4 lies 0.13 eV higher.", "Counting from the valence-band top, the study from r²SCAN's energies, in HSE06's gap of 5.03 eV on r²SCAN's structure, has (+5/+4) at 0.40 eV; (+4/+3) at 0.52 eV; (+3/+2) at 0.68 eV; (+2/+1) at 1.41 eV; (+1/0) at 1.65 eV; (0/−1) at 1.90 eV; (−1/−2) at 3.99 eV; (−2/−3) at 4.12 eV.", "At a charge of −1, it has 6 O at 1.99 to 2.01 Å, where Nb had 6 O at 1.84 to 2.14 Å. At a charge of 0, with one unpaired electron and 84% of the atoms' spin on one O and one Pt, it has 6 O at 1.89 to 2.02 Å, where Nb had 6 O at 1.84 to 2.14 Å. At a charge of −2, with one unpaired electron and 61% of the atoms' spin on one Pt, it has 6 O at 2.01 to 2.23 Å, where Nb had 6 O at 1.84 to 2.14 Å. At a charge of +1, with two unpaired electrons and 87% of the atoms' spin on two O and one Pt, it has 6 O at 1.89 to 2.02 Å, where Nb had 6 O at 1.84 to 2.14 Å. At a charge of −3, it has 4 O at 2.00 to 2.04 Å, where Nb had 6 O at 1.84 to 2.14 Å (of which 2 O are now 2.46 to 2.49 Å away).", "The defect's own relaxation in HSE06 gained 0.16 eV at +5, 0.88 eV at +4, 0.04 eV at +3, 0.25 eV at +2, 0.17 eV at +1, 0.10 eV at 0, 0.03 eV at −1, 0.12 eV at −2, 0.25 eV at −3, 0.22 eV at −4 and 0.25 eV at −5.", "The following capture's numbers are only for information, and aren't settled, since its level isn't. At a charge of 0 the defect can capture an electron from the conduction-band bottom, which frees 3.43 eV. The atoms then move, by 2.1 amu^½ Å in mass-weighted distance, and give 1.11 eV to phonons, so the emission peaks at 2.32 eV. Of that relaxation, 0.39 eV is the correction for the cell's size, mostly for the ions' polarisation beyond it. The motion and its forces are only those within the cell. By the forces that set off that motion, the phonons' mean energy is 69 meV, and so the Huang–Rhys factor is 16. That makes the band 0.65 eV wide at half its height in the cold, and 0.70 eV at 300 K. The two states' parabolas cross 1.2 eV up, which is the classical barrier to capture without light. Any error in HSE06's gap passes into these energies.", "Where Pt has a partly filled d or f shell, its levels are less sure, since its starting structures and spins come from semilocal functionals, and a hybrid too can misplace such a shell. That near the conduction-band bottom, and at so high a charge, (−3/−5) may not lie in the gap at all, given the error of the correction for the cell's size. At a charge of −5 the correction for the cell's size is 1.0 eV. It takes the charge as a point, and hasn't been tested here at so high a charge, so what rests on that state is less sure than usual.", "In such a compound of Nb, HSE06's gap may be too wide as well as too narrow, and the levels' depths err with it.", "The search can miss holes that are trapped on separate anions, and the hybrid was given a further start for them only where its notes say so, on one choice of atoms. So a state with several holes may lie lower than any here, by some tenths of an eV or more, which would move or add levels on the valence band's side."], "on DD-RSH-CAM": ["Our DFT code then relaxed the perfect cell and 16 of the defect's structures in DD-RSH-CAM, on the same lattice. The perfect cell's atoms moved by up to 0.08 Å, which gained 1.75 eV, and the defect's structures were given the same moves beforehand. The valence-band top and the gap of 6.19 eV are DD-RSH-CAM's by our DFT code for the crystal's own cell, whose atoms were relaxed likewise, but on a k-mesh and with its symmetry kept. That widened the gap by 0.16 eV. DD-RSH-CAM's share of exact exchange falls from 100% at short range to 20% at long range, which is the inverse of the crystal's electronic permittivity, and is half way between at 0.3 Å. Where a band edge is made of d levels whose shell isn't full, DD-RSH-CAM's gap can be far too wide: by 1 to 3 eV in the monoxides from MnO to NiO (Liu et al., 2020, J. Phys.: Condens. Matter 32, 015502). In our tests it is 0.7 eV too wide in TiO₂, whose shell is empty, and in LiCoO₂, whose cobalt has no moment, it is 6.5 eV where HSE06 gives 4.2.", "At each structure's end our DFT code searched for a lower electronic state, with the net spin free. The atoms were held in that search, so it can miss a state that is lower only once they have moved. At a charge of +5 it found a state 5.12 eV lower, with a net moment of 0.0 μB, which isn't counted, since the host's atoms take moments in it. At a charge of +4 it found a state 0.18 eV lower, with a net moment of 1.0 μB, which isn't counted, since the host's atoms take moments in it. At a charge of +3 the state that counts is that search's, with two unpaired electrons, and lies 0.10 eV below the state with two unpaired electrons from which the search began, which is part of its gain on relaxing.", "At a charge of +3 the defect was also relaxed from the structure and spin that it has in HSE06, which gave no clearly lower state that it holds tightly. At a charge of −3 the defect was also relaxed from the structure and spin that it has in HSE06, which gave no clearly lower state that it holds tightly. At a charge of −4 the defect was also relaxed from the structure and spin that it has in HSE06, which gave no clearly lower state that it holds tightly.", "With r²SCAN, VASP also relaxed the states that are stable or nearly so in a larger supercell, of 190 atoms whose images lie 13.7 Å apart, and corrected them likewise. That changed their energies by −0.08 eV at +5, +0.06 eV at +4, +0.05 eV at +3, +0.02 eV at +2, +0.02 eV at +1, +0.02 eV at 0, +0.04 eV at −1, +0.04 eV at −2, −0.01 eV at −3 and +0.22 eV at −4. DD-RSH-CAM wasn't run in that cell, and its energies at those charges are given the same changes. A still larger cell might move a level by up to as much again, either way. Any other charge takes the change of the nearest one that was repeated.", "As the Fermi level rises through the gap, the defect's charge seems to go from +4 to +3, then +2, then +1, then 0, then −1, then −2, then −3, then −5. (+4/+3) isn't settled, and came out 1.52 eV above the valence-band top and 4.68 eV below the conduction-band bottom. (+3/+2) isn't settled, and came out 1.67 eV above the valence-band top and 4.53 eV below the conduction-band bottom. (+2/+1) isn't settled, and came out 2.30 eV above the valence-band top and 3.89 eV below the conduction-band bottom. (+1/0) isn't settled, and came out 2.37 eV above the valence-band top and 3.82 eV below the conduction-band bottom. (0/−1) isn't settled, and came out 2.52 eV above the valence-band top and 3.68 eV below the conduction-band bottom. (−1/−2) isn't settled, and came out 4.48 eV above the valence-band top and 1.71 eV below the conduction-band bottom. (−2/−3) isn't settled, and came out 4.62 eV above the valence-band top and 1.58 eV below the conduction-band bottom. (−3/−5) isn't settled, and came out 5.71 eV above the valence-band top and 0.49 eV below the conduction-band bottom. It takes more than one electron at once, but there the charge −4 lies 0.07 eV higher, so near that a negative U isn't shown.", "Counting from the valence-band top, the study from r²SCAN's energies, in HSE06's gap of 5.0 eV, has (+5/+4) at 0.40 eV; (+4/+3) at 0.52 eV; (+3/+2) at 0.68 eV; (+2/+1) at 1.41 eV; (+1/0) at 1.65 eV; (0/−1) at 1.90 eV; (−1/−2) at 3.99 eV; (−2/−3) at 4.12 eV. That puts (+5/+4) 4.63 eV, (+4/+3) 4.51 eV, (+3/+2) 4.35 eV, (+2/+1) 3.62 eV, (+1/0) 3.38 eV, (0/−1) 3.13 eV, (−1/−2) 1.04 eV and (−2/−3) 0.91 eV below HSE06's conduction-band bottom.", "At a charge of −1, it has 6 O at 1.98 to 2.01 Å, where Nb had 6 O at 1.83 to 2.13 Å. At a charge of 0, with one unpaired electron and 81% of the atoms' spin on one O, it has 6 O at 1.92 to 2.02 Å, where Nb had 6 O at 1.83 to 2.13 Å. At a charge of −2, with one unpaired electron and 65% of the atoms' spin on one Pt, it has 6 O at 2.00 to 2.24 Å, where Nb had 6 O at 1.83 to 2.13 Å. At a charge of +1, with two unpaired electrons and 83% of the atoms' spin on two O, it has 6 O at 1.93 to 2.01 Å, where Nb had 6 O at 1.83 to 2.13 Å. At a charge of −3, with two unpaired electrons and 69% of the atoms' spin on one Pt, it has 6 O at 2.16 to 2.22 Å, where Nb had 6 O at 1.83 to 2.13 Å.", "The defect's own relaxation in DD-RSH-CAM gained 0.38 eV at +5, 1.85 eV at +4, 1.39 eV at +3, 0.69 eV at +2, 0.64 eV at +1, 0.42 eV at 0, 0.05 eV at −1, 0.21 eV at −2, 0.55 eV at −3, 0.55 eV at −4 and 0.43 eV at −5.", "The following capture's numbers are only for information, and aren't settled, since its level isn't. At a charge of 0 the defect can capture an electron from the conduction-band bottom, which frees 3.68 eV. The atoms then move, by 2.9 amu^½ Å in mass-weighted distance, and give 1.39 eV to phonons, so the emission peaks at 2.29 eV. Of that relaxation, 0.40 eV is the correction for the cell's size, mostly for the ions' polarisation beyond it. The motion and its forces are only those within the cell. By the forces that set off that motion, the phonons' mean energy is 57 meV, and so the Huang–Rhys factor is 24. That makes the band 0.66 eV wide at half its height in the cold, and 0.74 eV at 300 K. The two states' parabolas cross 0.94 eV up, which is the classical barrier to capture without light. Any error in DD-RSH-CAM's gap passes into these energies.", "Where Pt has a partly filled d or f shell, its levels are less sure, since its starting structures and spins come from semilocal functionals, and a hybrid too can misplace such a shell. At a charge of −5 the correction for the cell's size is 1.1 eV. It takes the charge as a point, and hasn't been tested here at so high a charge, so what rests on that state is less sure than usual.", "The search can miss holes that are trapped on separate anions, and the hybrid was given a further start for them only where its notes say so, on one choice of atoms. So a state with several holes may lie lower than any here, by some tenths of an eV or more, which would move or add levels on the valence band's side."]}, "run_times": ["HSE06 single point, with a search for lower states, in our DFT code, 2 runs (80 atoms): 327 to 359 s each on 8 vCPUs (AMD EPYC, Intel Xeon).", "HSE06 relaxation, with a search for lower states, in our DFT code, 16 runs (80 atoms): 281 to 10,907 s each on 8 vCPUs (AMD EPYC, Intel Xeon).", "HSE06 band edges of the host in our DFT code (10 atoms): 14 s on 16 vCPUs (AMD EPYC).", "HSE06 relaxation of the host's own cell in our DFT code (10 atoms): 31 s on 8 vCPUs (AMD EPYC).", "HSE06 band edges of the host in our DFT code (10 atoms): 104 s on 8 vCPUs (Intel Xeon).", "DD-RSH-CAM single point, with a search for lower states, in our DFT code, 2 runs (80 atoms): 384 to 426 s each on 8 vCPUs (AMD EPYC, Intel Xeon).", "DD-RSH-CAM relaxation, with a search for lower states, in our DFT code, 18 runs (80 atoms): 386 to 9,435 s each on 8 vCPUs (AMD EPYC, Intel Xeon).", "DD-RSH-CAM band edges of the host in our DFT code (10 atoms): 30 s on 16 vCPUs (AMD EPYC).", "DD-RSH-CAM relaxation of the host's own cell in our DFT code (10 atoms): 57 s on 8 vCPUs (AMD EPYC).", "DD-RSH-CAM band edges of the host in our DFT code (10 atoms): 84 s on 8 vCPUs (Intel Xeon).", "HSE06 single point of a reference in our DFT code, 2 runs (1 atoms): 17 to 20 s each on 8 vCPUs (AMD EPYC).", "r²SCAN single point, with a search for lower states, in our DFT code, 10 runs (80 atoms): 59 to 577 s each on 8 vCPUs (AMD EPYC, Intel Xeon).", "r²SCAN single point of a reference in our DFT code, 2 runs (1 atoms): 3 to 15 s each on 8 vCPUs (AMD EPYC, Intel Xeon).", "G₀W₀ of the host in our DFT code (10 atoms): 8 s on 16 vCPUs (AMD EPYC).", "G₀W₀ of a doped supercell in our DFT code (80 atoms): 51 s on 16 vCPUs (AMD EPYC)."]}